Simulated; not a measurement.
{"material": "amorphous SiO₂/largely crystalline HfO₂ with an oxide layer of 75% Y and 25% Sr", "family": "dipole layers between amorphous silica and largely crystalline hafnia", "design": {"dopant": "Sr", "codopant": "Y", "share": 75}, "added_cations_1e14_per_cm2": {"Sr": 1.81, "Y": 5.44}, "method": "Learned potentials made this structure. NEP89 quenched the two films, and PET-MAD relaxed them, and then, with every mass set to 25 u, melted the middle of the stack at 5000 K, held it at 3200 K for 4.5 ps, cooled it to 1400 K in 9 ps and then to 100 K, and relaxed it. r²SCAN at 500 eV (PAW, Γ point, dipole correction) then relaxed it for up to 12 steps, towards 0.12 eV/Å. Atoms tagged 0 stayed where the potentials put them, and those tagged 2 moved as one body. The undoped stacks' and crystalline oxides' values were calculated beforehand in the DFT code, with the same PAW files. A threshold shift is the vacuum step of a blank, which is the same stack with a layer of HfO₂, less this stack's.", "check_against_measurements": "This method missed its check: for six elements, differences between mean shifts were 0.32 V off, where 0.25 was allowed and predicting no change gives 0.44. That supports a large change's direction, and not its size. The other quantities are unchecked. Measured with Sr alone, in other stacks: the most negative of five caps of unknown dose (Kirsch et al., Applied Physics Letters, 2008), whose shifts were 0.25 to 0.6 V in size (Sivasubramani et al., VLSI Symposium 2007). Measured with Y alone, in other stacks: −0.14 V for 0.1 nm of its oxide, and −0.22 V for 0.7 nm (Zheng et al., IEEE Transactions on Electron Devices, 2022).", "limits": "There is no silicon channel, gate metal or fixed charge, and the layer was put at the interface by hand. The potentials have no explicit long-range electrostatics. PET-MAD's energies favour large dipoles more than r²SCAN's do, so it probably exaggerates differences between layers. The slab's free faces can set its gap. The melt's height is fixed by an assumed volume for each oxide, which the added thickness mostly repeats.", "note": "This is one small glass. Its step scatters from glass to glass by 0.6 to 1.2 V, depending on the layer, so only the mean of many is a prediction. A state's shares are as the DFT code divides it among the atoms, and another division would give other shares.", "zero_of_the_shifts": "The blank only adds HfO₂ to HfO₂, which should shift nothing, yet its vacuum step lies 0.26 ± 0.05 V from that of the stack with no layer, for an unknown cause. So the zero of these shifts is unsure by about that much, and those from the blank were mostly more negative than the measured ones.", "threshold_shift_of_all_cells_V": {"mean": -0.587, "standard_error": 0.08, "cells": 128, "mean_from_the_stack_with_no_layer": -0.322}, "r2SCAN": {"vacuum_step_hafnia_less_silica_eV": -1.073, "slab_gap_eV": 4.08, "highest_filled_state_shares": {"O": 0.94, "Si": 0.01, "Hf": 0.03, "Y": 0.02, "Sr": 0.0}, "lowest_empty_state_shares": {"O": 0.54, "Si": 0.02, "Hf": 0.29, "Y": 0.11, "Sr": 0.04}, "threshold_shift_V": -0.157, "largest_force_left_eV_per_angstrom": 0.101, "dopants": {"Sr": {"effective_coordination_number": 4.98, "oxygen_bond_angstrom": 2.516, "share_of_its_oxygens_on_Si": 0.7, "share_of_its_oxygens_on_Hf": 0.3}, "Y": {"effective_coordination_number": 5.25, "oxygen_bond_angstrom": 2.244, "share_of_its_oxygens_on_Si": 0.38, "share_of_its_oxygens_on_Hf": 0.58}}, "Si_O_Si_bridges": 42, "oxygens_on_one_Si": 12, "O_O_bonds": 0}, "structure_from_the_learned_potentials": {"cell_angstrom": [10.5, 10.5, 29.0], "elements": "O Si O O Si Si O O O O O Si O Si O Si O O Si O O O O Si Si O Si O Si O Si O O O Si Si O O Si O O O Si O Si O Si Si Si O O O Si Si O O O Si O O O O O O O Si O O O O O O O O O Hf Hf O O O O O O O O Hf O O O O O O O Hf O O O O O O Hf Hf O O O O Hf O Hf Hf O O O Hf Hf O O O O Hf O O O Hf O Hf O O O Hf Hf Hf O Hf O Hf O Hf Hf Hf Hf O O Hf O O Y Sr Y O O O O Y O Y O Sr Y O O Y O", "tags": "1000001100100110001011011011110010101011100100010011000011100010000010102122111222221221122212122111122111111221111212211121222222222211112211111111111111111111111", "positions_angstrom": [[8.289, 9.382, 9.548], [5.124, 1.172, 6.164], [5.323, 3.706, 8.502], [8.865, 1.651, 5.867], [7.66, 2.62, 6.386], [10.136, 1.412, 6.837], [3.827, 4.64, 14.524], [3.603, 0.23, 10.464], [8.237, 4.099, 6.133], [4.528, 6.225, 8.508], [1.639, 0.474, 12.224], [8.641, 9.618, 7.994], [7.549, 8.554, 5.142], [3.167, 0.996, 11.859], [3.084, 2.578, 11.632], [0.167, 6.698, 8.528], [8.772, 8.165, 7.292], [3.753, 8.69, 8.969], [2.744, 9.92, 9.333], [9.89, 0.076, 7.715], [7.749, 3.117, 12.655], [1.337, 5.613, 14.801], [0.75, 8.021, 7.732], [9.639, 6.705, 11.503], [0.57, 0.074, 11.035], [2.434, 0.303, 8.028], [7.357, 8.533, 10.599], [8.143, 7.331, 11.309], [2.416, 3.953, 11.084], [3.389, 4.521, 9.946], [5.025, 7.752, 8.553], [9.002, 6.321, 5.324], [6.26, 1.739, 10.176], [10.246, 2.674, 7.866], [9.973, 2.571, 14.742], [6.013, 2.256, 8.699], [0.197, 9.546, 14.417], [3.163, 4.462, 7.105], [0.024, 2.658, 9.549], [9.211, 2.794, 10.577], [6.692, 9.512, 11.684], [3.552, 1.296, 5.784], [1.809, 5.321, 6.802], [9.427, 3.998, 15.359], [9.44, 5.14, 6.352], [1.423, 5.681, 8.355], [2.34, 0.419, 6.418], [9.201, 3.568, 12.078], [8.935, 7.883, 5.683], [7.305, 10.165, 7.269], [1.425, 9.409, 10.174], [10.29, 2.909, 13.143], [4.047, 4.688, 8.497], [1.264, 8.144, 6.183], [5.156, 1.198, 7.802], [0.493, 4.634, 6.082], [6.084, 7.887, 9.773], [2.672, 5.558, 13.85], [4.066, 0.365, 13.016], [9.471, 5.82, 7.829], [0.996, 1.225, 6.012], [10.416, 8.448, 5.279], [9.589, 10.484, 11.562], [2.024, 6.709, 5.936], [6.22, 2.295, 5.674], [6.49, 9.203, 6.221], [7.465, 2.416, 7.99], [5.609, 8.139, 7.077], [10.337, 6.94, 10.053], [2.268, 9.375, 5.895], [1.011, 3.742, 10.248], [5.518, 10.246, 5.486], [4.384, 5.077, 23.808], [0.204, 1.553, 20.111], [6.869, 10.325, 22.04], [8.344, 3.326, 23.427], [9.336, 6.82, 19.765], [5.464, 8.545, 20.231], [7.223, 5.22, 16.279], [1.619, 3.322, 22.041], [4.386, 8.574, 23.804], [6.866, 3.327, 22.044], [9.591, 3.334, 21.84], [4.387, 1.576, 23.805], [2.963, 5.045, 20.171], [5.754, 5.077, 22.335], [4.344, 10.328, 21.847], [5.528, 6.888, 18.249], [0.114, 3.598, 18.178], [1.619, 6.822, 22.043], [1.944, 1.57, 23.855], [9.639, 1.578, 23.793], [3.017, 1.507, 19.575], [0.505, 5.073, 22.326], [0.094, 6.537, 18.035], [7.198, 8.577, 23.856], [1.943, 5.07, 23.856], [8.199, 8.611, 19.973], [2.672, 6.661, 18.264], [2.996, 8.886, 19.336], [1.449, 8.32, 18.151], [0.508, 8.572, 22.324], [4.34, 6.828, 21.849], [5.476, 5.132, 20.171], [5.49, 10.161, 18.212], [3.072, 1.409, 16.576], [6.767, 8.57, 18.562], [0.514, 1.726, 15.644], [6.739, 5.095, 18.456], [0.509, 1.572, 22.323], [7.199, 1.575, 23.854], [5.489, 1.658, 20.159], [8.103, 10.007, 17.73], [9.464, 10.331, 19.614], [4.073, 3.317, 19.741], [1.944, 8.574, 23.855], [1.705, 8.454, 16.23], [6.868, 6.825, 22.045], [1.621, 10.323, 22.038], [0.761, 7.601, 14.469], [8.188, 5.094, 19.948], [8.624, 1.61, 14.857], [9.637, 5.078, 23.8], [9.274, 3.245, 19.676], [9.639, 8.574, 23.796], [8.345, 6.824, 23.428], [4.339, 3.331, 21.85], [9.592, 6.827, 21.839], [7.197, 5.075, 23.858], [3.089, 3.322, 23.434], [8.345, 10.324, 23.425], [5.756, 1.575, 22.333], [9.595, 10.326, 21.839], [3.091, 10.322, 23.431], [0.258, 8.451, 20.029], [1.514, 5.064, 18.737], [8.251, 1.432, 19.646], [4.132, 6.824, 19.713], [3.091, 6.822, 23.434], [5.757, 8.576, 22.333], [4.239, 10.42, 19.76], [0.206, 5.149, 20.268], [2.742, 3.646, 18.042], [9.164, 5.706, 16.52], [2.296, 4.964, 12.321], [5.308, 3.567, 18.149], [1.457, 1.758, 17.966], [4.354, 8.594, 12.05], [7.664, 1.022, 11.566], [2.904, 7.201, 13.591], [8.073, 6.834, 18.069], [9.389, 5.131, 11.847], [7.955, 3.453, 18.091], [7.23, 3.472, 14.883], [5.972, 2.245, 15.954], [4.039, 3.241, 16.234], [9.503, 7.203, 15.42], [2.406, 0.032, 14.849], [9.569, 10.336, 15.94], [0.302, 10.219, 17.966], [0.024, 7.373, 12.621], [6.662, 1.603, 18.057], [0.677, 1.241, 9.884]]}, "structure_after_r2SCAN": {"cell_angstrom": [10.5, 10.5, 29.0], "elements": "O Si O O Si Si O O O O O Si O Si O Si O O Si O O O O Si Si O Si O Si O Si O O O Si Si O O Si O O O Si O Si O Si Si Si O O O Si Si O O O Si O O O O O O O Si O O O O O O O O O Hf Hf O O O O O O O O Hf O O O O O O O Hf O O O O O O Hf Hf O O O O Hf O Hf Hf O O O Hf Hf O O O O Hf O O O Hf O Hf O O O Hf Hf Hf O Hf O Hf O Hf Hf Hf Hf O O Hf O O Y Sr Y O O O O Y O Y O Sr Y O O Y O", "tags": "1000001100100110001011011011110010101011100100010011000011100010000010102122111222221221122212122111122111111221111212211121222222222211112211111111111111111111111", "positions_angstrom": [[8.282, 9.409, 9.547], [5.124, 1.172, 6.164], [5.323, 3.706, 8.502], [8.865, 1.651, 5.867], [7.66, 2.62, 6.386], [10.136, 1.412, 6.837], [3.815, 4.855, 14.316], [3.605, 0.288, 10.413], [8.237, 4.099, 6.133], [4.528, 6.225, 8.508], [1.661, 0.528, 12.176], [8.641, 9.618, 7.994], [7.549, 8.554, 5.142], [3.178, 1.07, 11.796], [3.051, 2.657, 11.636], [0.167, 6.698, 8.528], [8.772, 8.165, 7.292], [3.753, 8.69, 8.969], [2.746, 9.92, 9.327], [9.89, 0.076, 7.715], [7.676, 3.268, 12.456], [1.309, 5.771, 14.746], [0.75, 8.021, 7.732], [9.593, 6.787, 11.438], [0.574, 0.104, 11.013], [2.434, 0.303, 8.028], [7.331, 8.593, 10.592], [8.085, 7.383, 11.318], [2.367, 4.012, 11.052], [3.383, 4.541, 9.939], [5.025, 7.752, 8.553], [9.002, 6.321, 5.324], [6.248, 1.739, 10.176], [10.246, 2.674, 7.866], [9.845, 2.722, 14.525], [6.013, 2.256, 8.699], [0.132, 9.696, 14.221], [3.163, 4.462, 7.105], [0.024, 2.668, 9.514], [9.168, 2.832, 10.45], [6.688, 9.584, 11.676], [3.552, 1.296, 5.784], [1.809, 5.321, 6.802], [9.301, 4.167, 15.069], [9.44, 5.14, 6.352], [1.423, 5.681, 8.355], [2.34, 0.419, 6.418], [9.145, 3.66, 11.901], [8.935, 7.883, 5.683], [7.305, 10.165, 7.269], [1.432, 9.427, 10.175], [10.234, 2.986, 12.941], [4.047, 4.688, 8.497], [1.264, 8.144, 6.183], [5.156, 1.198, 7.802], [0.493, 4.634, 6.082], [6.068, 7.928, 9.777], [2.591, 5.724, 13.721], [4.099, 0.47, 12.948], [9.471, 5.82, 7.829], [0.996, 1.225, 6.012], [10.416, 8.448, 5.279], [9.59, 10.528, 11.532], [2.024, 6.709, 5.936], [6.22, 2.295, 5.674], [6.49, 9.203, 6.221], [7.465, 2.416, 7.99], [5.609, 8.139, 7.077], [10.278, 7.044, 10.001], [2.268, 9.375, 5.895], [0.988, 3.768, 10.203], [5.518, 10.246, 5.486], [4.232, 5.326, 23.466], [0.061, 1.814, 19.761], [6.717, 10.574, 21.699], [8.192, 3.575, 23.085], [9.19, 7.062, 19.443], [5.333, 8.783, 19.89], [7.119, 5.45, 15.953], [1.467, 3.572, 21.7], [4.235, 8.824, 23.463], [6.714, 3.576, 21.703], [9.439, 3.583, 21.498], [4.235, 1.824, 23.463], [2.82, 5.276, 19.848], [5.602, 5.326, 21.993], [4.192, 10.577, 21.506], [5.386, 7.128, 17.9], [-0.051, 3.89, 17.822], [1.467, 7.071, 21.702], [1.792, 1.82, 23.513], [9.487, 1.827, 23.452], [2.872, 1.75, 19.273], [0.354, 5.322, 21.985], [-0.031, 6.805, 17.738], [7.046, 8.826, 23.514], [1.792, 5.319, 23.515], [8.053, 8.854, 19.648], [2.543, 6.912, 17.973], [2.859, 9.134, 19.06], [1.32, 8.569, 17.903], [0.357, 8.821, 21.982], [4.188, 7.077, 21.507], [5.334, 5.378, 19.827], [5.351, 10.384, 17.877], [2.964, 1.579, 16.379], [6.627, 8.798, 18.236], [0.37, 1.903, 15.46], [6.592, 5.331, 18.119], [0.357, 1.821, 21.982], [7.048, 1.824, 23.513], [5.353, 1.898, 19.81], [7.964, 10.239, 17.42], [9.306, 10.571, 19.297], [3.926, 3.55, 19.413], [1.792, 8.823, 23.513], [1.69, 8.674, 16.005], [6.716, 7.074, 21.703], [1.47, 10.572, 21.697], [0.716, 7.774, 14.338], [8.038, 5.336, 19.612], [8.495, 1.759, 14.586], [9.485, 5.327, 23.459], [9.134, 3.502, 19.338], [9.487, 8.823, 23.454], [8.193, 7.073, 23.086], [4.187, 3.58, 21.508], [9.44, 7.076, 21.498], [7.045, 5.324, 23.516], [2.938, 3.571, 23.092], [8.193, 10.573, 23.083], [5.604, 1.824, 21.992], [9.443, 10.575, 21.498], [2.939, 10.571, 23.089], [0.111, 8.703, 19.729], [1.394, 5.315, 18.413], [8.118, 1.68, 19.313], [4.008, 7.064, 19.383], [2.939, 7.071, 23.092], [5.605, 8.825, 21.991], [4.103, 10.675, 19.427], [0.064, 5.389, 19.929], [2.595, 3.873, 17.723], [9.068, 5.863, 16.264], [2.159, 5.053, 12.246], [5.172, 3.793, 17.822], [1.29, 2.003, 17.674], [4.373, 8.693, 12.037], [7.671, 1.079, 11.578], [2.8, 7.351, 13.43], [7.936, 7.062, 17.75], [9.374, 5.211, 11.703], [7.816, 3.69, 17.75], [7.084, 3.688, 14.609], [5.843, 2.434, 15.65], [3.917, 3.403, 15.961], [9.416, 7.369, 15.187], [2.331, 0.176, 14.688], [9.426, 10.501, 15.676], [0.161, 10.432, 17.665], [0.002, 7.464, 12.514], [6.534, 1.814, 17.734], [0.686, 1.265, 9.865]]}, "run_times": ["melt and quench of 2 cells with the learned potential PET-MAD, 64 runs (163 atoms): 2,223 to 6,086 s each on 4 vCPUs (AMD EPYC, Intel Xeon).", "r²SCAN relaxation, 128 runs (163 atoms): 107 to 1,267 s each on 16 vCPUs (AMD EPYC, Intel Xeon).", "HSE06 single point, 4 runs (163 atoms): 440 to 743 s each on 16 vCPUs (AMD EPYC)."]}